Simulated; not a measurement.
{"formula": "BaPt2Sn2", "space_group": "P2_1/m", "property": "surface energy and work function", "of": {"face": "(0 0 1)", "terminations": ["Ba, with Sn at 1.40 Å beneath it as cut", "Pt, with 2 Sn at 1.32 Å beneath it as cut"]}, "method": {"name": "r²SCAN on a slab", "program": "dft", "known_error": "In our r²SCAN tests, work functions were 0.2 eV too low on average and up to 0.7 (37 faces of 16 crystals), and five elements' mean surface energies within 21% of measurement; compounds' are untested."}, "notes": ["The surface stress is rough: in our test on one face of a metal, it went from 0.8 to 1.9 N/m with the mesh and the thickness.", "The cut breaks 17.3 Ba–Pt (3.61 to 3.69 Å), 17.3 Ba–Sn (3.56 to 3.62 Å) and 4.3 Pt–Sn (2.74 Å) bonds per nm², for the two new faces together.", "The slab's two sides differ, so its energy and stress are their means, and any pair of numbers is in the order of the terminations.", "The slab is bare and stoichiometric. A learned potential (PET-OMat) chose its cut and starting positions, from which r²SCAN relaxed it, with its middle held. A reconstruction may have been missed, and no other thickness was tried.", "The values leave out spin–orbit coupling."], "values": {"mean_surface_energy_J_per_m2": 1.01, "work_function_eV": [1.79, 4.93], "mean_tensile_surface_stress_averaged_over_directions_N_per_m": -0.1, "outer_atoms_move_out_from_slab_middle_A": [{"Ba": -0.16}, {"Pt": -0.23}]}, "structure": {"cell": {"a": 4.856, "b": 4.75, "c": 10.528, "beta": 92.37}, "sites": [["Ba", "2e", 0.2362, 0.25, 0.2469], ["Pt", "2e", 0.266, 0.25, 0.6259], ["Pt", "2e", 0.8168, 0.25, 0.0048], ["Sn", "2e", 0.3024, 0.25, 0.8866], ["Sn", "2e", 0.7549, 0.25, 0.5009]], "relaxed_in": "r²SCAN", "starting_structure": "a calculated one from the Open Quantum Materials Database", "slab": {"atoms": 20, "thickness_A": 21.0, "surface_cell": {"a": 4.75, "b": 4.86, "gamma": 90.0}}}, "ground_state": {"method": "r²SCAN", "program": "dft", "energy_above_hull_meV_per_atom": 0, "magnetic_order": "none"}, "notes_on_the_results": {"notes": ["Another cut of this face gives 0.84 J/m², as the mean of its two sides."]}, "run_times": {"this_property": ["The learned potential PET-OMat, first guess at the structure, which DFT may not use (10 atoms): 12 s on 4 vCPUs (AMD EPYC).", "The learned potential PET-OMat, screening and relaxations of candidate slabs, 3 runs (at most 112 atoms): from 28 s (1 face) to 6.5 min (15 faces) on 16 vCPUs (AMD EPYC), summing to 7.9 min.", "r²SCAN relaxation in a fixed cell, 5 runs (cell with vacuum): from 37 s (30 atoms, 32 k-points, 5 steps) to 74 s (30 atoms, 32 k-points, 9 steps) on 16 vCPUs (AMD EPYC), summing to 4.3 min.", "r²SCAN single point, 9 runs: from 17 s (10 atoms, 1,008 k-points) to 92 s (40 atoms, 64 k-points, cell with vacuum) on 16 vCPUs, summing to 6.7 min.", "Together these used 5.0 vCPU-hours.", "These runs were for 5 cuts of its faces together."]}}